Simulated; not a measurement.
{"subject": "SiGe with P on 0.926% of the Si sites (2.2×10²⁰ cm⁻³)", "series": ["Dopants on 0.926% of the Si sites of SiGe (2.2×10²⁰ cm⁻³)", "P on Si in SiGe"], "host": {"name": "SiGe", "space_group": "F-43m", "conventional_vectors_ang": {"a": [5.547, 0.0, 0.0], "b": [0.0, 5.547, 0.0], "c": [0.0, 0.0, 5.547]}, "about": "Its lattice was relaxed beforehand in our DFT code, with r²SCAN. It's an ordered model of an alloy whose real crystals are usually disordered.", "conduction_edge_at": "0.83 of the way from Γ to X", "valence_edge_at": "Γ"}, "cell": {"about": "One neutral dopant in a periodic cell with the undoped lattice, so the dopants form an ordered array, all of them substitutional, with no pairs, clusters or compensating defects. It doesn't show whether so much can be dissolved, or how much of it would be active in a real sample. In particular, one neutral dopant can't form a negative DX centre by taking another's electron.", "formula": "Ge108Si107P", "nearest_dopants_apart_ang": 16.6, "vectors_ang": [[16.64, 0.0, 0.0], [0.0, 16.64, 0.0], [0.0, 0.0, 16.64]]}, "structure": {"method": "r²SCAN in VASP 6.6.1 (our patched build), on a k-mesh of 3×3×3, through Γ, with our own optimiser. PBEsol first relaxed 6 starts with no symmetry in a cell of 64 atoms: the dopant on its site, with its neighbours moved out or in, with a bond broken in either of two ways, and shaken. r²SCAN then relaxed the lowest few there, each with the symmetry that it nearly had, and the best once more with no symmetry and a bond stretched. The lowest, and up to three others that might be lower at this concentration, were then relaxed in this cell. A form with less symmetry is taken only if it's lower by about 0.03 eV. In r²SCAN, a dopant whose valence differs from the replaced atom's began with a moment, and unless one is given lost it, or was lower without it. A hybrid's own relaxation, which wasn't run, might trap a carrier that this leaves free.", "site": "Si site, beside 4 Ge", "point_group": "-43m", "keeps_the_site's_symmetry": true, "dopant's_move_ang": 0.0, "bonds_ang": ["Ge 2.415", "Ge 2.415", "Ge 2.415", "Ge 2.415"], "the_replaced_atom's_bonds_ang": ["Ge 2.402", "Ge 2.402", "Ge 2.402", "Ge 2.402"], "atoms_near_the_dopant_ang": ["P 0.000 0.000 0.000", "Ge -1.394 -1.394 -1.394", "Ge -1.394 1.394 1.394", "Ge 1.394 -1.394 1.394", "Ge 1.394 1.394 -1.394", "Si 0.021 2.774 2.774", "Si -0.021 2.774 -2.774", "Si -0.021 -2.774 2.774", "Si 0.021 -2.774 -2.774", "Si 2.774 0.021 2.774", "Si 2.774 -0.021 -2.774", "Si 2.774 2.774 0.021", "Si 2.774 -2.774 -0.021", "Si -2.774 -0.021 2.774", "Si -2.774 0.021 -2.774", "Si -2.774 2.774 -0.021", "Si -2.774 -2.774 0.021"]}, "lattice_strain": {"method": "r²SCAN in VASP 6.6.1 (our patched build): the doped cell's stress, less the undoped cell's and corrected for the plane waves' cutoff and the forces left on its atoms, over the host's stiffness. This is the strain that would free the cell, to first order, averaged over the dopant's orientations. It includes the free carriers' own effect. The bands below are at the undoped lattice, and the gap's further change is the undoped host's under this strain, in r²SCAN.", "known_error": "Against measured lattices, for 17 dopants in Si, Ge, diamond, GaAs, GaSb and two oxides, the median error in the strain over the dopants' density was 0.25 Å³, or 9%, with every sign right, which passed our check. In those oxides, Nb's in SrTiO₃ was 1% too large, and Sn's in In₂O₃ 37% too small. It has no layered host.", "mean_linear_strain_percent": -0.025, "linear_strain_over_the_dopants'_density_ang3": -1.15, "gap's_further_change_eV": -0.001}, "bands": {"method": "Each method is a self-consistent run in VASP 6.6.1 (our patched build) on the structure above, with a Gaussian smearing of 0.08 eV and no spin–orbit coupling. Our own script unfolds its orbitals by projecting them on the host's Bloch states. A doped cell's band edge is where most of the weight of the host's edge state has gone, so the dopant's own states may lie in the gap beyond it. Where the dopant splits degenerate states, an edge or valley is the mean of those that fold onto one k-point of the cell. Changes are from the same cell with no dopant, and an edge's own shift is against the mean potential at the cores of the host's atoms beyond the dopant's neighbours. A share on an atom is that of the weight within all the atoms' spheres. Carriers count as free where over half of their orbital (or 35%, if that gives a whole number of them) lies on the host's few states nearest the edge, or nearly all on its nearest dozen, and the edge itself holds some. Two filled orbitals that share one such state evenly count as one. The plane waves reach 330 eV, with the PAW files Ge_GW, P_GW and Si_GW. The undoped host's Fermi surface for that many carriers comes from fine k-meshes of its primitive cell, in the same method, at 0 K, and gives the rigid bands' values. The unfolded band's shift and slope at 2 pairs of k-points then give the values with the dopant, and those with the same carriers in a uniform background in its place. Those points lie away from the array's Bragg planes, on HSE06's surface for the nearest of 0.5, 1, 2 or 3 carriers in the cell. An ordered array also slows an orbital just by mixing in the host's states that it folds nearby, as a random alloy wouldn't. So the slope is divided by that which the same mixture of up to 14 of the nearest would have in the rigid bands. The Fermi level and the edges keep the array's repulsion between those states, except among nearly level ones, whose mean is taken. The optical mass is ne²/ε₀ωp², with ωp unscreened, so a measured plasma edge lies lower by about √ε∞. It has no enhancement by phonons. None of these functionals has the carriers' dynamical screening, which narrows a real doped crystal's gap, and only the hybrid has part of their exchange. The array folds host states near the conduction edge onto each other, and the dopant's self-consistent potential mixes them. The scattering potential is the root-mean-square matrix element between those that first become nearly level, about 0.00 eV from the edge and 0.38 Å⁻¹ apart, times the cell's volume. Where a second band is nearly level at the same wavevector, the mean includes the element with it too, which may be zero by symmetry. In the Born approximation the rate of scattering between them goes as its square. It isn't a mobility, and says nothing of scattering between other states. It's left out where the dopant mixes them strongly with further levels.", "known_error": "The masses missed our check against measured plasma energies: for 10 pairs of host and dopant, HSE06's median error was 32%, and the meta-GGAs' 19 to 34%. In HSE06, Mo in In₂O₃ got no mass, and counts as a miss. P in Ge was within 1%, Sn in In₂O₃ about 10% too light, C in GaAs 45% too heavy, and Nb in SrTiO₃ 65% too light. Two labs' masses for Al in ZnO themselves differ by a factor of 1.8. The rise of the absorption edge, or of the Fermi level over the valence edge, missed our check: for 10 donors in oxides and GaN, HSE06's was always above the measured one, by a median of 0.24 eV, or 82%, and the meta-GGAs' by 0.23 to 0.29 eV. It had the right order in 39 of the 41 pairs of one lab's samples that differ by over 0.05 eV. The gap's narrowing by carriers missed our check: for Si in β-Ga₂O₃ and Zn in GaAs, HSE06 gave only about 12% of that inferred from measurements, and the meta-GGAs about 5%. In our tests on F in ZnO and Al in Si, a cutoff of 620 eV with finer grids moved the meta-GGAs' change of gap, Fermi level and mass by at most 1%. For Al in 54 atoms of Si, a finer k-mesh moved HSE06's by 3%, 1% and under 1%. The array's shape matters. For 147 dopants in two shapes of cell, scaled to one concentration, r²SCAN's change of gap differed by a median of 0.012 eV (28% of it), and for one in ten by over 0.04 eV, or more than its own size. Between two shapes of cell, for 120 donors and acceptors in r²SCAN, the dopant's effect on the Fermi level differed by a median of 0.006 eV (2% of its depth), and for one in ten by over 0.04 eV (9%). Its effect on the mass differed by under 4% of the mass for nine in ten.", "r²SCAN, a meta-GGA": {"k_mesh": "3×3×3, through Γ", "spin": "It was run without spin.", "outcome": "Each dopant gives 1 free electron to the host's conduction band, or 2.2×10²⁰ cm⁻³.", "undoped_gap_eV": 0.774, "gap_change_eV": -0.007, "conduction_edge": {"shift_eV": -0.023, "weight_kept_percent": 98, "on_the_dopant_percent": 1.6}, "valence_edge": {"shift_eV": -0.016, "weight_kept_percent": 99, "on_the_dopant_percent": 0.4}, "next_valleys": [{"band": "conduction", "at": "L", "from_the_edge_when_undoped_eV": 0.421, "change_eV": 0.005}], "free_electrons": {"with_the_dopant": {"fermi_level_above_the_conduction_edge_eV": 0.101, "fermi_level_above_the_valence_edge_eV": 0.868, "optical_mass_in_electron_masses": 0.32, "unscreened_plasma_energy_eV": 0.967}, "undoped_in_a_uniform_background": {"gap_change_eV": -0.002, "fermi_level_above_the_conduction_edge_eV": 0.105, "optical_mass_in_electron_masses": 0.312, "unscreened_plasma_energy_eV": 0.979}, "undoped_with_rigid_bands": {"fermi_level_above_the_conduction_edge_eV": 0.105, "optical_mass_in_electron_masses": 0.312, "unscreened_plasma_energy_eV": 0.979, "states_at_the_fermi_level_per_eV_cm3": 3.1e+21}, "rigid_bands'_change_with_spin_orbit_coupling": {"fermi_level's_depth_eV": 0.001, "optical_mass_percent": -1}}, "band_at_the_fermi_surface": {"slope_over_the_undoped_band's": 0.97, "at_each_pair_of_k_points": [0.96, 0.99], "with_only_the_seven_nearest_put_down_to_the_array": 0.97, "with_the_array's_own_slowing": 0.93, "weight_kept_percent": 89, "on_the_dopant_percent": 3.3, "mostly_in_its_shell": "s", "on_the_replaced_atom_when_undoped_percent": 0.4}, "scattering_potential_for_electrons_eV_ang3": 29.0}, "TASK, a meta-GGA made for band gaps": {"k_mesh": "3×3×3, through Γ", "spin": "It was run without spin.", "outcome": "Each dopant gives 1 free electron to the host's conduction band, or 2.2×10²⁰ cm⁻³.", "undoped_gap_eV": 1.105, "gap_change_eV": -0.013, "conduction_edge": {"shift_eV": -0.03, "weight_kept_percent": 98, "on_the_dopant_percent": 1.8}, "valence_edge": {"shift_eV": -0.017, "weight_kept_percent": 99, "on_the_dopant_percent": 0.4}, "next_valleys": [{"band": "conduction", "at": "L", "from_the_edge_when_undoped_eV": 0.541, "change_eV": 0.028}], "free_electrons": {"with_the_dopant": {"fermi_level_above_the_conduction_edge_eV": 0.097, "fermi_level_above_the_valence_edge_eV": 1.189, "optical_mass_in_electron_masses": 0.321, "unscreened_plasma_energy_eV": 0.965}, "undoped_in_a_uniform_background": {"gap_change_eV": -0.008, "fermi_level_above_the_conduction_edge_eV": 0.103, "optical_mass_in_electron_masses": 0.303, "unscreened_plasma_energy_eV": 0.993}, "undoped_with_rigid_bands": {"fermi_level_above_the_conduction_edge_eV": 0.104, "optical_mass_in_electron_masses": 0.304, "unscreened_plasma_energy_eV": 0.993, "states_at_the_fermi_level_per_eV_cm3": 3.1e+21}}, "band_at_the_fermi_surface": {"slope_over_the_undoped_band's": 0.95, "at_each_pair_of_k_points": [0.91, 0.97], "with_only_the_seven_nearest_put_down_to_the_array": 0.94, "with_the_array's_own_slowing": 0.94, "weight_kept_percent": 86, "on_the_dopant_percent": 3.3, "mostly_in_its_shell": "p", "on_the_replaced_atom_when_undoped_percent": 0.4}, "scattering_potential_for_electrons_eV_ang3": 50.0}, "LAK, a meta-GGA made for gaps and bonding": {"k_mesh": "3×3×3, through Γ", "spin": "It was run without spin.", "outcome": "Each dopant gives 1 free electron to the host's conduction band, or 2.2×10²⁰ cm⁻³.", "undoped_gap_eV": 1.112, "gap_change_eV": -0.008, "conduction_edge": {"shift_eV": -0.025, "weight_kept_percent": 98, "on_the_dopant_percent": 1.8}, "valence_edge": {"shift_eV": -0.017, "weight_kept_percent": 99, "on_the_dopant_percent": 0.4}, "next_valleys": [{"band": "conduction", "at": "L", "from_the_edge_when_undoped_eV": 0.451, "change_eV": null}], "free_electrons": {"undoped_in_a_uniform_background": {"gap_change_eV": -0.001, "fermi_level_above_the_conduction_edge_eV": 0.103, "optical_mass_in_electron_masses": 0.316, "unscreened_plasma_energy_eV": 0.973}, "undoped_with_rigid_bands": {"fermi_level_above_the_conduction_edge_eV": 0.103, "optical_mass_in_electron_masses": 0.316, "unscreened_plasma_energy_eV": 0.973, "states_at_the_fermi_level_per_eV_cm3": 3.3e+21}}, "scattering_potential_for_electrons_eV_ang3": 31.0, "notes": ["We couldn't follow the unfolded band at the sampled k-points, where the dopant mixes strongly with it or another band crosses it, so it's given no Fermi level or mass."]}, "no_result": {"HSE06": "It wasn't run in this cell."}, "agreement": "The methods agree on the number of free carriers. At the undoped lattice the gap changes by no more than 0.01 eV in r²SCAN and LAK, and narrows in TASK. Against the rigid bands', the optical mass changes by no more than 8% in r²SCAN and TASK."}, "run_times": ["PBEsol relaxation of a doped cell in VASP, 6 runs (64 atoms): 155 to 340 s each on 8 vCPUs (AMD EPYC).", "r²SCAN relaxation of a doped cell in VASP (64 atoms): 531 s on 16 vCPUs (AMD EPYC).", "r²SCAN relaxation of a doped cell in VASP, 2 runs (64 to 216 atoms): 960 to 2,167 s each on 32 vCPUs (AMD EPYC).", "r²SCAN bands of the doped cell in VASP (216 atoms): 3,547 s on 32 vCPUs (Intel Xeon).", "r²SCAN bands of the undoped cell in VASP (216 atoms): 2,429 s on 32 vCPUs (AMD EPYC).", "r²SCAN bands of the undoped cell with carriers in a uniform background in VASP (216 atoms): 2,390 s on 32 vCPUs (AMD EPYC).", "TASK bands of the doped cell in VASP (216 atoms): 2,676 s on 32 vCPUs (AMD EPYC).", "TASK bands of the undoped cell in VASP (216 atoms): 2,068 s on 32 vCPUs (AMD EPYC).", "TASK bands of the undoped cell with carriers in a uniform background in VASP (216 atoms): 2,958 s on 32 vCPUs (AMD EPYC).", "LAK bands of the doped cell in VASP (216 atoms): 3,495 s on 32 vCPUs (Intel Xeon).", "LAK bands of the undoped cell in VASP (216 atoms): 2,666 s on 32 vCPUs (AMD EPYC).", "LAK bands of the undoped cell with carriers in a uniform background in VASP (216 atoms): 2,332 s on 32 vCPUs (AMD EPYC).", "r²SCAN stress of the doped cell in VASP (216 atoms): 1,359 s on 32 vCPUs (Intel Xeon).", "r²SCAN stress of the undoped cell in VASP (216 atoms): 1,239 s on 32 vCPUs (Intel Xeon)."]}